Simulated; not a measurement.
{"formula": "K4Pu3HfS8", "space_group": "R-3m", "property": "orbital make-up of the electronic states", "method": {"name": "r²SCAN+rVV10, with Löwdin's projections of the states", "program": "our DFT code", "known_error": "In our tests on 61 crystals, our DFT code and VASP agreed within 0.05 eV on a centre and 1 point on a share nine times in ten, but another choice of orbitals often changes a share by 10 to 60% of itself, and typically moves a centre by 0.1 eV, or by 0.3 for an early metal's d and 0.7 for a metal's p."}, "notes": ["Our DFT code projects the states on free atoms' orbitals, made orthogonal by Löwdin's method, and our own script averages over energy, so counts and shares are approximate.", "A shell's centre is the mean energy of the middle 80% of its filled states, over all its element's atoms, and its marks are the means around their 10% and 90% points. Its count includes its share of the bonds, so a formally empty shell has one too.", "Energies are from the Fermi level, and states are counted down to −12 eV, or −17 for K 3p, Pu 6d, Hf 5d and S 3p. A shell may have gaps between its marks, so its centre is a mean and needn't be a level. Weight in a distant band can pull a mark far out, and the centre too.", "In reality the 5f states of Pu are much changed by spin–orbit coupling and by correlation, which are left out, so their figures are only a rough guide.", "Densities of states are of both spins, and are converged to about 5%, except beside narrow peaks and in dips. Those at the Fermi level are averaged over about 0.1 eV, so beside a steep edge they take in its tail.", "The empty d shell of K isn't projected on, though those of Ca, Sr and Ba are. So the other atoms' figures take in part of that weight, and can read up to about a fifth higher than they would beside one of those three.", "The rest of the states lies in shells that aren't named, such as most elements' outer s, or in no orbital, as between the atoms. Most metals' empty p shells aren't projected on, so their neighbours' counts and shares take in part of that weight.", "The d shell of Pu is wide enough to take in part of the neighbours' states, so its weight in the filled states and at the Fermi level can be too high.", "These states are calculated without spin–orbit coupling, which would split Hf 5d.", "The remaining notes are on the crystal's structure and ground state.", "A partly filled 5f shell has several states in r²SCAN, and a calculation can end in one that is up to 0.1 eV per atom above the lowest, with another gap and another ranking of the magnetic orders. In our tests, r²SCAN's volumes for metals with moments on plutonium ran from 6% too small to 10% too large.", "The ground state's moments on plutonium are the spins alone, without the orbital moments that spin–orbit coupling brings. The real moments on plutonium, and their order, may be quite different, and in many such metals they vanish.", "DFT can miss strong correlation in the 5f bands of plutonium, so the real states at the Fermi level may be quite different.", "r²SCAN+rVV10 can give a metal moments that are too large, or that the real one lacks, and can choose the wrong order."], "caution": "The crystal's structure or ground state is in some doubt; see the notes after the results.", "values": {"filled_shells": {"K 3p": {"electrons_per_atom": 6.0, "centre_eV": -15.2, "lower_mark_eV": -15.9, "upper_mark_eV": -14.6}, "Pu 6d": {"electrons_per_atom": 1.9, "centre_eV": null, "lower_mark_eV": null, "upper_mark_eV": -3.0}, "Pu 5f": {"electrons_per_atom": 5.4, "centre_eV": -0.99, "lower_mark_eV": -2.4, "upper_mark_eV": -0.5}, "Hf 5d": {"electrons_per_atom": 2.5, "centre_eV": null, "lower_mark_eV": null, "upper_mark_eV": -2.7}, "S 3p": {"electrons_per_atom": 4.8, "centre_eV": -3.94, "lower_mark_eV": -5.2, "upper_mark_eV": -3.0}}, "states_at_the_fermi_level_per_eV_per_atom": 0.52, "mean_states_per_eV_per_atom_in_ranges_from_the_fermi_level": {"−1.5 to 0 eV": 0.62, "−0.3 to 0 eV": 0.2, "0 to 0.3 eV": 0.39, "0 to 1.5 eV": 0.51}, "shares_at_the_fermi_level_percent": {"Pu 5f": 75, "Pu 6d": 11, "Hf 5d": 6, "S 3p": 4, "the rest": 4}, "states_at_the_fermi_level_per_eV_per_atom_of_its_element": {"Pu 6d": 0.32, "Pu 5f": 2.09, "Hf 5d": 0.47, "S 3p": 0.038}}, "structure": {"cell": {"a": 8.098, "c": 21.704}, "sites": [["K", "3a", 0, 0, 0], ["K", "9e", 0.5, 0, 0], ["Pu", "9d", 0.5, 0, 0.5], ["Hf", "3b", 0, 0, 0.5], ["S", "6c", 0, 0, 0.2375], ["S", "18h", 0.1542, 0.8458, 0.5667]], "relaxed_in": "r²SCAN+rVV10", "starting_structure": "a calculated one from the Alexandria database"}, "ground_state": {"method": "r²SCAN+rVV10", "program": "our DFT code", "energy_above_hull_meV_per_atom": 9, "magnetic_order": "ferromagnetic", "kind_of_order_is_decided_in_this_method": false}, "notes_on_the_results": {"notes": ["Part of Pu 6d lies far down, among the s bands, which pull its lower mark down to −13.7 eV, and can pull its centre too, which comes out at −6.00 eV, so neither is given as a value.", "Part of Hf 5d lies far down, among the s bands, which pull its lower mark down to −11.9 eV, and can pull its centre too, which comes out at −5.14 eV, so neither is given as a value.", "Within 1.5 eV of the Fermi level the density of states, per eV and atom and averaged over about 0.1 eV, is highest (1.41) at −0.65 eV. It stays above half of that from −0.72 to −0.48 eV. Within 1.5 eV of the Fermi level it is lowest (0.013) at −0.30 eV.", "The remaining notes are on the crystal's structure and ground state.", "The magnetic order is undecided, since the lowest states are too close to rank with confidence.", "Spin–orbit coupling takes the ground state's density of states at the Fermi level from 0.52 to 0.78 per eV per atom. So large a change may come from a sharp peak, and is then unreliable."]}, "run_times": {"this_property": ["Our DFT code, r²SCAN+rVV10 single point with density of states (16 atoms, 6×6×6 k-mesh, 10×10×10 k-mesh for the density of states, spin-polarised): 3.8 min on 16 vCPUs (Intel Xeon)."]}}